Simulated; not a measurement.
{"formula": "Sr2NiRhO6", "space_group": "Fm-3m", "property": "orbital make-up of the electronic states", "method": {"name": "r²SCAN+U (U = 2.4 eV on Ni), with Löwdin's projections of the states", "program": "our DFT code", "known_error": "In our tests on eleven compounds of Cr to Ni, VASP's U, which acts on other orbitals than our DFT code's, gave the d states 1 to 9 points more of the valence edge, in one made the lowest empty state another band's, and moved the d states' centre up by up to 0.4 eV and the anion's p down by up to 0.6 in the five where those were compared, while another choice of orbitals often changes a share by 10 to 60% of itself."}, "notes": ["Our DFT code projects the states on free atoms' orbitals, made orthogonal by Löwdin's method, and our own script averages over energy, so counts and shares are approximate.", "A shell's centre is the mean energy of the middle 80% of its filled states, over all its element's atoms, and its marks are the means around their 10% and 90% points. Its count includes its share of the bonds, so a formally empty shell has one too.", "What a shell has below the lowest energy that is counted, as in the 2s bands of N, O and F, is left out, so its count can be short.", "Energies are from the valence-band top, and states are counted down to −12 eV. A shell may have gaps between its marks, so its centre is a mean and needn't be a level. Weight in a distant band can pull a mark far out, and the centre too.", "The U lowers the filled states of the shell that it acts on and raises the empty ones, so these figures depend on its size.", "The shares of the highest filled and the lowest empty state are means over any states that are degenerate with them. Those within 0.3 eV can differ, since a flatter band nearby can outweigh that state.", "The rest of the states lies in shells that aren't named, such as most elements' outer s, or in no orbital, as between the atoms. Most metals' empty p shells aren't projected on, so their neighbours' counts and shares take in part of that weight.", "The empty d shell of Sr is projected on for the shares, and not for the counts.", "The d shell of Sr is wide enough to take in part of the neighbours' states, so its weight in the filled states can be too high.", "The remaining notes are on the crystal's structure and ground state.", "r²SCAN+U can choose the wrong magnetic order, or give one to a crystal that really has none."], "caution": "The crystal's structure or ground state is in some doubt; see the notes after the results.", "structure": {"cell": {"a": 7.834}, "sites": [["Sr", "8c", 0.25, 0.25, 0.25], ["Ni", "4a", 0, 0, 0], ["Rh", "4b", 0.5, 0.5, 0.5], ["O", "24e", 0.2555, 0, 0]], "relaxed_in": "r²SCAN+U (U = 2.4 eV on Ni)", "starting_structure": "a calculated one from the Open Quantum Materials Database"}, "values": {"filled_shells": {"Ni 3d": {"electrons_per_atom": 8.1, "centre_eV": -3.06, "lower_mark_eV": -5.5, "upper_mark_eV": -0.7}, "Rh 4d": {"electrons_per_atom": 6.4, "centre_eV": -5.06, "lower_mark_eV": -6.7, "upper_mark_eV": -1.0}, "O 2p": {"electrons_per_atom": 5.1, "centre_eV": -2.47, "lower_mark_eV": -5.8, "upper_mark_eV": -0.5}}, "shares_within_0.3_eV_of_the_valence_band_top_percent": {"O 2p": 81, "Ni 3d": 12, "Rh 4d": 4, "Sr 4d": 2, "the rest": 1}, "shares_within_0.3_eV_of_the_conduction_band_bottom_percent": {"O 2p": 46, "Rh 4d": 43, "Sr 4d": 4, "Ni 3d": 4, "the rest": 3}, "shares_of_the_highest_filled_state_percent": {"O 2p": 99, "Sr 4d": 1, "the rest": 1}, "shares_of_the_lowest_empty_state_percent": {"Rh 4d": 41, "O 2p": 33, "Ni 3d": 15, "Sr 4d": 7, "the rest": 3}}, "ground_state": {"method": "r²SCAN+U", "program": "our DFT code", "energy_above_hull_meV_per_atom": 6, "magnetic_order": "antiferromagnetic"}, "notes_on_the_results": {"notes": ["The remaining notes are on the crystal's structure and ground state.", "In its magnetic order, a distortion strains the crystal by up to 0.3% and shifts atoms by up to 0.01 Å, which is averaged out in the structure that is given.", "The electrons with a U may settle in several states, and this is the lowest that a search found in this cell.", "The crystal has moments on Rh, which has no U, and in our tests on such compounds the gap in r²SCAN+U was typically a third of HSE06's.", "The ground state leaves out spin–orbit coupling, which is strong on Rh, and can change or remove the moments, and with them the order and any gap."]}, "run_times": {"this_property": ["Our DFT code, r²SCAN+U single point with density of states, 2 runs (40 atoms, 108 k-points, 400-point k-mesh for the density of states, spin-polarised): 2.6 to 5.1 min each on 16 vCPUs (AMD EPYC).", "Of these, the runs added for the analysis of the shells (methods run: r²SCAN+U) used 42 vCPU-minutes.", "Of these, the runs added for the analysis of the band edges (methods run: r²SCAN+U) used 82 vCPU-minutes.", "A calculation may also rest on runs that weren't added for it."]}}